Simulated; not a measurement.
{"formula": "Nb2Ni3Ga", "space_group": "P6_3/mmc", "property": "a calculation that gave no result", "of": {"calculation": "magnetocrystalline anisotropy", "settings": {"functional": "r2SCAN", "self-consistent": false}}, "method": {"name": "magnetocrystalline anisotropy, for the crystal as relaxed in r²SCAN", "program": "dft"}, "notes": ["The remaining notes are on the crystal's structure and ground state.", "r²SCAN can give a metal moments that are too large, or that the real one lacks, and can choose the wrong order."], "structure": {"cell": {"a": 4.881, "c": 7.752}, "sites": [["Nb", "4f", "1/3", "2/3", 0.0645], ["Ni", "6h", 0.8291, 0.6582, 0.25], ["Ga", "2a", 0, 0, 0]], "relaxed_in": "r²SCAN", "starting_structure": "a calculated one from the Materials Project"}, "ground_state": {"method": "r²SCAN", "program": "dft", "energy_above_hull_meV_per_atom": 23, "magnetic_order": "ferromagnetic"}, "notes_on_the_results": {"notes": ["The anisotropy is not settled, since the spins' response to spin–orbit coupling could not be solved."]}, "run_times": {"this_calculation": ["r²SCAN single point with force-theorem magnetic anisotropy, stopped by an error (12 atoms, 320 k-points, spin-polarised): 33 s on 16 vCPUs (AMD EPYC)."]}}